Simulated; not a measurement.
{"formula": "Hg2GeSiAs4", "space_group": "I-4", "property": "Seebeck coefficient against doping and temperature", "of": {"carriers": "electrons"}, "method": {"name": "Boltzmann equation at a constant relaxation time, on HSE06's bands with spin–orbit coupling", "program": "The DFT code and BoltzTraP2 26.3.1", "known_error": "In our tests on five undoped semimetals at 300 K, it had the wrong sign in two, and missed the measured coefficients by 8 to 79 μV/K, while it gave another, Fe₂VAl, a false gap of about 1 eV. In later tests with the DFT code on ScAs and WSi₂, whose bands overlap by over 1 eV, it had the right signs, and missed their small coefficients by up to 7 μV/K. In our tests on 16 doped crystals with gaps under 1 eV in r²SCAN, it missed 66 measured coefficients by 20 μV/K in the median, and nine in ten by under 70. Our tests had bands that were fitted to HSE06's levels at fewer k-points."}, "notes": ["The undoped values hang on the gap, and the coefficient above all on the assumption that electrons and holes have the same relaxation time. At 300 K they hold only for a perfect crystal, since a real one's defects can outnumber so few carriers.", "Each mass is that of one parabolic band with as many electrons and the same conductivity or Seebeck coefficient. Those are of the electrons alone, and count the undoped crystal's own among them.", "The values without an axis are for grains of all orientations side by side.", "While one sign of carrier conducts, the coefficient depends on how the relaxation time changes with energy, and not on its length. The second set of values has scattering in proportion to the density of states, which in doped crystals missed measurements by more, nearly always falling short, and sometimes had the wrong sign.", "The highest power factor is sought among the dopings of 10¹⁷ to 10²¹ per cm³ that give the coefficient the carriers' own sign, and leave the Fermi level within 0.5 eV of the gap.", "Doping only moves the Fermi level in the static crystal's bands, which is crude at 10²¹ per cm³. Phonon drag and polarons are left out, and whether the crystal can be so doped or so heated isn't calculated."], "caution": "Some of these results are doubtful; see the notes after them.", "values": {"net_doping_per_cm3": [1e+18, 1e+19, 1e+20, 1e+21], "seebeck_coefficient_microvolt_per_K": {"300 K": [-72, -30, null, null], "600 K": [-117, -60, null, null], "900 K": [-97, -90, null, null]}, "seebeck_coefficient_with_scattering_by_density_of_states_microvolt_per_K": {"300 K": [-14, 1, null, null], "600 K": [-48, 0, null, null], "900 K": [-50, -5, null, null]}, "seebeck_coefficient_by_axis_microvolt_per_K": {"a": {"300 K": [-77, -32, null, null], "600 K": [-124, -64, null, null], "900 K": [-101, -95, null, null]}, "c": {"300 K": [-66, -27, null, null], "600 K": [-109, -55, null, null], "900 K": [-91, -83, null, null]}}, "conductivity_over_relaxation_time_1e18_per_ohm_m_s": {"300 K": [0.8, 4.0, null, null], "600 K": [0.82, 3.8, null, null], "900 K": [1.4, 3.7, null, null]}, "conductivity_over_relaxation_time_by_axis_1e18_per_ohm_m_s": {"a": {"300 K": [0.67, 3.7, null, null], "600 K": [0.71, 3.6, null, null], "900 K": [1.2, 3.4, null, null]}, "c": {"300 K": [1.1, 4.5, null, null], "600 K": [1.0, 4.3, null, null], "900 K": [1.7, 4.1, null, null]}}, "undoped_seebeck_coefficient_microvolt_per_K": {"300 K": -148, "600 K": -98, "900 K": -81}, "undoped_seebeck_coefficient_with_scattering_by_density_of_states_microvolt_per_K": {"300 K": -178, "600 K": -87, "900 K": -60}, "undoped_seebeck_coefficient_by_axis_microvolt_per_K": {"a": {"300 K": -171, "600 K": -102, "900 K": -83}, "c": {"300 K": -122, "600 K": -93, "900 K": -78}}, "undoped_conductivity_over_relaxation_time_1e18_per_ohm_m_s": {"300 K": 0.069, "600 K": 0.48, "900 K": 1.2}, "undoped_conductivity_over_relaxation_time_by_axis_1e18_per_ohm_m_s": {"a": {"300 K": 0.054, "600 K": 0.41, "900 K": 1.1}, "c": {"300 K": 0.1, "600 K": 0.64, "900 K": 1.5}}, "undoped_carriers_of_each_sign_per_cm3": {"300 K": 5e+16, "600 K": 5.6e+17, "900 K": 2e+18}, "fermi_level_above_the_conduction_band_bottom_eV": {"300 K": [0.14, 0.4, null, null], "600 K": [0.13, 0.39, null, null], "900 K": [0.16, 0.36, null, null]}, "conductivity_mass_in_electron_masses": {"300 K": [0.035, 0.071, null, null], "600 K": [0.041, 0.073, null, null], "900 K": [0.055, 0.078, null, null]}, "seebeck_mass_in_electron_masses": {"300 K": [0.025, 0.047, null, null], "600 K": [0.029, 0.048, null, null], "900 K": [0.037, 0.051, null, null]}, "highest_power_factor_over_relaxation_time_1e10_W_per_m_K2_s": {"300 K": 0.46, "600 K": null, "900 K": null}, "doping_at_that_power_factor_per_cm3": {"300 K": 3e+17, "600 K": null, "900 K": null}, "seebeck_coefficient_at_that_power_factor_microvolt_per_K": {"300 K": -118, "600 K": null, "900 K": null}, "with_a_coefficient_of_at_least_100_microvolt_per_K": {"highest_power_factor_over_relaxation_time_1e10_W_per_m_K2_s": {"600 K": 1.4, "900 K": 2.7}, "doping_at_that_power_factor_per_cm3": {"600 K": 2e+18, "900 K": 6e+18}, "seebeck_coefficient_at_that_power_factor_microvolt_per_K": {"600 K": -101, "900 K": -101}}, "gap_of_these_bands_eV": 0.1}, "structure": {"cell": {"a": 5.916, "c": 11.156}, "sites": [["Hg", "2a", 0, 0, 0], ["Hg", "2c", 0, 0.5, 0.25], ["Ge", "2b", 0, 0, 0.5], ["Si", "2d", 0, 0.5, 0.75], ["As", "8g", 0.2171, 0.2558, 0.6277]], "relaxed_in": "r²SCAN+rVV10", "starting_structure": "a calculated one from the Open Quantum Materials Database"}, "ground_state": {"method": "r²SCAN+rVV10", "program": "dft", "energy_above_hull_meV_per_atom": 47, "magnetic_order": "none"}, "notes_on_the_results": {"notes": ["HSE06's levels were calculated at every k-point. A rough fit to them, from r²SCAN's bands, served only to choose the first of those k-points.", "The bands have a gap of 0.10 eV, against a gap of 0.03 eV in r²SCAN with spin–orbit coupling. A narrow gap or an overlap can change much with the method, and these results with it. HSE06 was made self-consistent on a thin k-mesh, which can widen a narrow gap by about 0.05 eV.", "Within 0.3 eV of their bottom, the conduction bands have minima at Γ (one valley).", "The sums count the calculated bands' states within 1.2 eV of the band edges, with BoltzTraP2's limit on the Fermi function's argument (fd._FD_XMAX) set to 60. For the second set, our script finds the mean squared velocity at each energy in bins of 0.005 meV, on up to eight randomly shifted k-meshes.", "BoltzTraP2 interpolated the bands from 216 k-points that symmetry leaves distinct, and misses further points near the edges by about 3 meV. As a check, the sums were repeated with those further points in the interpolation, and on a coarser mesh of the interpolated bands, each time with other random shifts. That changes the given tables of Seebeck coefficients and conductivities by 4% or less, with a coefficient's size taken as at least 86 μV/K and at most 500. Any that it changes by over 10%, or doesn't give, is null, as is an axis's coefficient wherever its conductivity is. So is any mass or power factor that rests on one, or itself changes by over 10%, or whose best doping isn't settled.", "If the real crystal has a gap, even HSE06 may leave it too narrow or closed, since the structure was relaxed without one, which can move the bonds that set it.", "The undoped crystal's own electrons and holes change the coefficient by 10 μV/K or more up to 10¹⁸ per cm³ at 600 K and up to 10¹⁸ at 900 K, and the second set's often at heavier doping and lower temperature too. Those values hang on the gap, and on giving electrons and holes the same relaxation time.", "A null Seebeck coefficient at one doping is where the Fermi level would lie over 0.5 eV beyond the gap, which wasn't calculated.", "The remaining notes are on the crystal's structure and ground state.", "The ground state's bands, in r²SCAN+rVV10, touch or overlap only slightly, and that functional can close a real gap."]}, "run_times": {"this_property": ["r²SCAN single point, 2 runs (8 atoms): 8 s (4×4×4 k-mesh) and 14 s (200 k-points) on 4 vCPUs (AMD EPYC).", "r²SCAN single point with band energies, 4 runs (8 atoms, 128 k-points): from 12 s (bands at 18 k-points) to 30 s (bands at 98 k-points) on 4 vCPUs (AMD EPYC), summing to 73 s.", "r²SCAN single point with band energies (8 atoms, 128 k-points, bands at 545 k-points): 30 s on 16 vCPUs (AMD EPYC).", "r²SCAN+SOC single point with band energies, 7 runs (8 atoms, 5×5×5 k-mesh): from 10 s (bands at 5 k-points) to 37 s (bands at 122 k-points) on 16 vCPUs (AMD EPYC), summing to 2.9 min.", "Gaussian-process model of a hybrid's correction to the bands, 5 runs: 2 s each on 4 vCPUs (AMD EPYC), summing to 10 s.", "HSE06+SOC single point with band energies, 4 runs (8 atoms, 16 k-points, light settings): from 1.9 min (bands at 15 k-points) to 2.1 min (bands at 19 k-points) on 16 vCPUs (AMD EPYC), summing to 7.8 min.", "HSE06+SOC single point with band energies, 4 runs (8 atoms, 16 k-points, light settings): from 4.3 min (bands at 15 k-points) to 45 min (bands at 147 k-points) on 16 vCPUs (Intel Xeon), summing to 86 min.", "BoltzTraP2, band interpolation and Boltzmann transport, 3 runs (8 atoms, 8 bands): from 26 s (248 irreducible k-points) to 35 s (216 irreducible k-points) on 4 vCPUs (AMD EPYC), summing to 87 s.", "BoltzTraP2, band interpolation and search for valleys (8 atoms, 8 bands, 216 irreducible k-points): 13 s on 4 vCPUs (AMD EPYC).", "Together these used 26 vCPU-hours."]}}